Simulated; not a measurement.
{"formula": "HfNi6Si4", "space_group": "P-6m2", "property": "electric field gradients and quadrupole couplings", "method": {"name": "r²SCAN", "program": "our DFT code", "known_error": "In our tests on 74 crystals, 83 quadrupole couplings of various elements lay typically 10% from the measured ones, and within 25% four times in five, though small ones can be far off."}, "notes": ["The gradients are for atoms at rest. Vzz is the tensor's principal value of largest size. A coupling is the size of eQVzz/h, for the isotope's tabulated quadrupole moment Q (Stone, IAEA, INDC(NDS)-0833, 2021). A site's number counts its element's sites in the structure's order.", "Spin–orbit coupling is left out, which can move the gradients at and beside Hf. In our tests it moved some heavy elements' by next to nothing, and Bi's in Bi₂Se₃ by over half."], "caution": "Some of these results are doubtful; see the notes after them.", "values": {"sites": {"Hf": {"Vzz_1e21_V_per_m2": -13.8, "asymmetry": 0.0, "Vzz_axis": "along c", "isotope": "177Hf", "quadrupole_coupling_size_MHz": 1125, "highest_NQR_line_MHz": 241}, "Ni1": {"Vzz_1e21_V_per_m2": 2.53, "asymmetry": 0.59, "isotope": "61Ni", "quadrupole_coupling_size_MHz": 9.9, "highest_NQR_line_MHz": 5.23}, "Ni2": {"Vzz_1e21_V_per_m2": 2.82, "asymmetry": 0.7, "isotope": "61Ni", "quadrupole_coupling_size_MHz": 11.1, "highest_NQR_line_MHz": 5.96}, "Si1": {"Vzz_1e21_V_per_m2": -1.29, "asymmetry": 0.0}, "Si2": {"Vzz_1e21_V_per_m2": 3.21, "asymmetry": 0.3}}}, "structure": {"cell": {"a": 6.523, "c": 3.567}, "sites": [["Hf", "1a", 0, 0, 0], ["Ni", "3j", 0.5346, 0.4654, 0], ["Ni", "3k", 0.2012, 0.7988, 0.5], ["Si", "1c", "1/3", "2/3", 0], ["Si", "3k", 0.8074, 0.1926, 0.5]], "relaxed_in": "r²SCAN", "starting_structure": "a calculated one from the Alexandria database"}, "ground_state": {"method": "r²SCAN", "program": "our DFT code", "energy_above_hull_meV_per_atom": 0, "magnetic_order": "none"}, "notes_on_the_results": {"notes": ["The gradient at Ni1 and Ni2 is less sure than the known error says. In our repeats of gradients over 0.3 × 10²¹ V/m² that passed our other checks, our DFT code's and VASP's sizes differed by over a quarter at 17 of 48 sites of Ni and 12 of 44 of Ir, against 4% of all others.", "At Ni1, Ni2, Si1 and Si2, a coarser mesh of k-points may change the gradient by up to a quarter, or by 0.04 × 10²¹ V/m² where it is small."]}, "run_times": {"this_property": ["Our DFT code, r²SCAN single point with electric field gradients, 2 runs (11 atoms): 55 s (896 k-points) and 86 s (1,800 k-points) on 4 vCPUs (AMD EPYC)."]}}